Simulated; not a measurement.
{"formula": "RaPt2S4", "space_group": "P2_1/m", "property": "relaxed structure and formation energy", "method": {"name": "r²SCAN", "program": "our DFT code", "known_error": "On compounds other than oxides and halides in our tests, it missed measured formation enthalpies by 0.06 eV per atom and volumes by 1.6% on average."}, "notes": ["A learned potential took the relaxation's first steps, and DFT finished it. No distortion of lower symmetry was looked for, except any that an order of spins or orbitals brings, so the crystal may be unstable against one.", "The values with spin–orbit coupling rest on a further run, with no atom moved. All the others leave it out. In our tests on six compounds, our DFT code and VASP differed by 0.01 eV per atom on average in the coupling's effect on the formation energy.", "The hull is built from a list of measured and predicted phases of these elements, in the same method. Most of those were relaxed by a learned potential and then loosely by DFT, which in a few left the potential's cell as it was.", "In our tests the cohesive energies of 22 transition metals missed by 0.4 eV per atom on average, and a compound carries its elements' errors in proportion.", "A label such as Pt1 counts that element's sites, in the structure's order.", "The formation energy is relative to bcc Ra, fcc Pt and orthorhombic S₈.", "Our list of phases has no other structure of this formula, so none was compared.", "Nearly all the compounds of Ra from which the hull is built are copies of like elements' compounds, so a missing competing phase is likelier than usual.", "Radium has no stable isotope, so this crystal is radioactive.", "The gap in r²SCAN is typically 20 to 30% too narrow, by our tests."], "structure": {"cell": {"a": 6.939, "b": 6.956, "c": 7.227, "beta": 110.5}, "sites": [["Ra", "2e", 0.2737, 0.25, 0.4901], ["Pt", "2a", 0, 0, 0], ["Pt", "2e", 0.5086, 0.25, 0.0057], ["S", "2e", 0.0123, 0.25, 0.7901], ["S", "2e", 0.7829, 0.25, 0.5098], ["S", "4f", 0.3599, 0.4974, 0.1267]], "relaxed_in": "r²SCAN", "before_relaxation": {"source": "a guess, made by putting other elements into another crystal's structure, with its cell estimated from like compounds, by learned potentials and a fit to DFT's volumes", "space_group": "P2_1/m", "cell": {"a": 6.917, "b": 7.016, "c": 7.217, "beta": 112.35}, "sites": [["Ra", "2e", 0.2623, 0.25, 0.4755], ["Pt", "2a", 0, 0, 0], ["Pt", "2e", 0.5128, 0.25, 0.0172], ["S", "2e", 0.0176, 0.25, 0.7937], ["S", "2e", 0.7804, 0.25, 0.5068], ["S", "4f", 0.3656, 0.5042, 0.1283]]}}, "values": {"formation_energy_eV_per_atom": -1.025, "energy_above_hull_meV_per_atom": 0, "cohesive_energy_eV_per_atom": 4.55, "band_gap_eV": 1.45, "gap_is_direct": false, "least_direct_gap_eV": 1.58, "density_g_per_cm3": 7.57, "volume_Å3_per_atom": 23.34, "magnetic_order": "none", "formation_energy_with_spin_orbit_eV_per_atom": -1.006, "band_gap_with_spin_orbit_eV": 1.45, "least_direct_gap_with_spin_orbit_eV": 1.54, "dimensions_of_bonding": 3, "is_polar": false, "nearest_neighbours_Å": {"S–S": 2.09, "Pt–S": 2.33, "Ra–S": 3.28}, "neighbours": {"Ra": "9 S at 3.28 to 3.51 Å and 1 Pt at 3.50 Å [2 more S at 4.16 Å]", "Pt1": "4 S (2 at 2.33 and 2 at 2.34 Å) [PtS₄ square]", "Pt2": "5 S (4 at 2.33 and 1 at 3.24 Å) [PtS₄ square, angles 83 to 98°; 1 more S at 3.47 Å]", "S1": "1 S at 2.09 Å, 3 Pt (2 at 2.33 and 1 at 3.24 Å) and 1 Ra at 3.28 Å", "S2": "1 S at 2.09 Å and 4 Ra (1 at 3.46, 1 at 3.49 and 2 at 3.50 Å)", "S3": "3 Pt (2 at 2.33 and 1 at 2.34 Å) and 2 Ra at 3.36 and 3.51 Å"}, "shortest_distances_of_other_pairs_Å": {"Pt–Pt": 3.48}, "lowest_mixture_of_other_formulas": [{"formula": "RaPt2S3", "space_group": "P4_12_12", "share_of_atoms": 0.571, "formation_energy_eV_per_atom": -1.148, "structure_is_by_analogy": true}, {"formula": "PtS2", "space_group": "P-3m1", "share_of_atoms": 0.286, "formation_energy_eV_per_atom": -0.45, "structure_is_from": "the Materials Project"}, {"formula": "RaS2", "space_group": "C2/c", "share_of_atoms": 0.143, "formation_energy_eV_per_atom": -1.582, "structure_is_by_analogy": true}], "energy_above_that_mixture_meV_per_atom": -14}, "notes_on_the_results": {"notes": ["Through its 9 S, Ra shares faces with 2 Ra and 1 Pt, edges with 2 Ra and 1 Pt, and corners with 4 Ra and 10 Pt. Through its 4 S, Pt1 shares edges with 2 Pt, and corners with 6 Ra and 4 Pt (Pt–S–Pt 97 to 111°). Through its 5 S, Pt2 shares a face with 1 Ra, edges with 1 Ra and 4 Pt, and corners with 4 Ra and 2 Pt (Pt–S–Pt 111°).", "The relaxed crystal is itself among the listed phases, one built by analogy with a form of BaPd₂S₄.", "No moments survive from a start with parallel spins.", "The band gap is indirect, from the zone-boundary point k = (0.5, 0, 0) to a point near k = (0.46, 0, −0.42). The least direct gap lies at a point near k = (0.43, 0, −0.34). Here k is in the reciprocal axes of the conventional cell."]}, "run_times": {"relaxation_and_ground_state": ["The learned potential PET-MAD, first guess at the structure, which DFT may not use (14 atoms): 10 s on 4 vCPUs (AMD EPYC).", "Our DFT code, r²SCAN single point, 3 runs (14 atoms): from 20 s (3×3×3 k-mesh) to 72 s (36 k-points, spin-polarised) on 4 vCPUs (Intel Xeon), summing to 2.5 min.", "Our DFT code, r²SCAN relaxation (14 atoms, 36 k-points, 8 steps): 50 s on 16 vCPUs (Intel Xeon).", "Our DFT code, r²SCAN single point with band energies, 2 runs (14 atoms, 36 k-points): 7 s (bands at 51 k-points) and 21 s (bands at 89 k-points) on 16 vCPUs.", "Our DFT code, r²SCAN single point with band energies (14 atoms, 36 k-points, bands at 22 k-points): 40 s on 4 vCPUs (Intel Xeon).", "Our DFT code, r²SCAN+SOC single point with band energies (14 atoms, 3×3×3 k-mesh, bands at 15 k-points): 89 s on 16 vCPUs (Intel Xeon).", "Together these used 58 vCPU-minutes."]}}